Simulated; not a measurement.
{"formula": "Sc2PtSn", "space_group": "P4/mmm", "property": "Bader charges", "method": {"name": "r²SCAN, with Bader's analysis of the density", "program": "our DFT code", "known_error": "In our tests on over 100 crystals, our DFT code's and VASP's mean charges of an element differed by 0.01 e in the median, and by about 0.3 e at most, in perchlorates, where our DFT code's match a calculation with all the electrons."}, "notes": ["A Bader charge is not an oxidation state: in a salt it's usually smaller, and in an alloy it also counts how the atoms share the space.", "Our own script averages the atoms' charges, and gives any maximum of the density on a bond between two like atoms of a non-metal or metalloid to those atoms.", "Electrons between the atoms, as in an electride, count as an atom's unless the density has a maximum there.", "The values leave out spin–orbit coupling."], "caution": "The crystal's structure or ground state is in some doubt; see the notes after the results.", "values": {"mean_charges_e": {"Sc": 1.54, "Pt": -1.88, "Sn": -1.19}, "mean_basin_volumes_Å3": {"Sc": 11.5, "Pt": 27.0, "Sn": 31.1}}, "structure": {"cell": {"a": 3.292, "c": 7.489}, "sites": [["Sc", "2g", 0, 0, 0.2171], ["Pt", "1c", 0.5, 0.5, 0], ["Sn", "1d", 0.5, 0.5, 0.5]], "relaxed_in": "r²SCAN", "starting_structure": "a calculated one from the Alexandria database"}, "ground_state": {"method": "r²SCAN", "program": "our DFT code", "energy_above_hull_meV_per_atom": 117, "magnetic_order": "none"}, "notes_on_the_results": {"notes": ["The remaining notes are on the crystal's structure and ground state.", "The crystal lies 117 meV per atom above another structure of this formula, one from Alexandria in space group P2_1/m."]}, "run_times": {"this_property": ["Our DFT code, r²SCAN single point with Bader charges (4 atoms, 2,700 k-points): 47 s on 4 vCPUs (Intel Xeon)."]}}